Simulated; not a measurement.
{"series": "O K edges: perfect cells of amorphous In–Ga–Zn oxides with In:Zn = 1:1", "what_changes": "Ga's share of the cations, and the rate of cooling where the members' names differ in it", "about": "These values are gathered from the members' own records, and the series may have further members that aren't given here. A pair of members is compared in the methods that have both. The methods disagree on it if two put it in opposite orders, each by more than any stated margin, and it's otherwise too close to tell if one is within that margin. Signs are counted likewise. A percentage is null where the mean size is within the margin. Agreement between methods doesn't show that they're right.", "quantities": [{"quantity": "the mean over a film of the edge of an O drawn at random, in eV", "methods_and_checks": ["Plane-wave PAW DFT in VASP 6.6.1, with the potentials In_d, Ga_d_GW, Zn, O and H, at 450 eV, in a periodic amorphous cell of about 72 metal atoms, made self-consistent at the one k-point (¼, ¼, ¼). Each run begins with a rough one in PBEsol, which in a charged cell gives a BRMIX warning, as it starts from neutral atoms. Every run is a single point at a structure that r²SCAN relaxed in our DFT code, in a cell that a learned potential had quenched. The O K edge is the absorption of X-rays by one O's 1s electron, in the dipole approximation, as the mean of three polarisations. The cell is made self-consistent, without spin, with a whole 1s electron or half of one taken from that O and from the cell, in the meta-GGA r²SCAN or LAK. With that density held, the empty levels are found at four special k-points. A line's energy is its level, plus the cost in total energy of the whole hole in the same functional, plus one constant for each method, which puts crystalline ZnO's highest peak at 537.6 eV, the median of seven published spectra, which span 1.1 eV. Lines are Gaussians, 1 eV wide at half height, and there are no vibrations or excitations of a second electron. Everything is for 528 to 548 eV. The edge is where the cross-section first reaches 0.25 Mb, the mean energy is weighted by it, and a peak is a maximum that stands out by 3% of the highest. An initial-state shift is the depth of r²SCAN's 1s level with no hole, less the mean in the perfect cell. The O were drawn at random. In, Ga and Zn count as bonded to O within 2.65, 2.35 and 2.5 Å, and to H within 2.45, 2.2 and 2.25, and H to O within 1.3. At three sites in r²SCAN with a whole hole, a 3×3×3 mesh in place of the four k-points changed the cross-section by 1% on average, and moved the edge and peaks by at most 0.1 eV, though a faint peak can come or go. No larger cell was tried, and no second code has repeated a spectrum. Six measured peaks of crystalline β-Ga₂O₃, In₂O₃ and Mg(OH)₂ were compared with our nearest ones. On the scale that we had fixed beforehand, from the highest peaks of ZnO and MgO, r²SCAN's with a whole hole were 1.0 eV off on average, or 30% of the peaks' spacing, which misses our bar of 15%. That matched different peaks of MgO, so after seeing the spectra we set the scale here on ZnO alone. On it the miss is 0.5 eV (15%) with a whole hole in either functional, which is no fresh test. Half a hole does as well on the oxides, but gives no separate first peak in the hydroxide. The heights weren't checked, and we found no measured spectrum of a film like these or of a defect. The methods share their atoms, so they can agree on a difference that is only the sample's scatter."], "members": [{"member": "In:Ga:Zn = 1:0:1, cooled at 10 K/ps", "note": "Over 56 values, with a standard error of about 0.05.", "r²SCAN, whole hole": 531.66, "r²SCAN, half a hole": 531.48, "LAK, whole hole": 531.6}, {"member": "In:Ga:Zn = 2:1:2, cooled at 10 K/ps", "note": "Over 56 values, with a standard error of about 0.07.", "r²SCAN, whole hole": 531.96, "r²SCAN, half a hole": 531.86, "LAK, whole hole": 531.9}, {"member": "In:Ga:Zn = 1:1:1, cooled at 10 K/ps", "note": "Over 64 values, with a standard error of about 0.06.", "r²SCAN, whole hole": 532.16, "r²SCAN, half a hole": 532.08, "LAK, whole hole": 532.11}, {"member": "In:Ga:Zn = 1:2:1, cooled at 10 K/ps", "note": "Over 64 values, with a standard error of about 0.06.", "r²SCAN, whole hole": 532.27, "r²SCAN, half a hole": 532.26, "LAK, whole hole": 532.21}, {"member": "In:Ga:Zn = 1:4:1, cooled at 10 K/ps", "note": "Over 64 values, with a standard error of about 0.05.", "r²SCAN, whole hole": 532.48, "r²SCAN, half a hole": 532.52, "LAK, whole hole": 532.43}], "agreement": {"margin": 0.1, "all methods": {"on_each_member's_sign": {"agree": 5, "disagree": 0}, "on_each_pair's_order": {"agree": 9, "disagree": 0, "too_close_to_tell": 1}}, "r²SCAN, half a hole against r²SCAN, whole hole": {"on_each_member's_sign": {"agree": 5, "disagree": 0}, "on_each_pair's_order": {"agree": 10, "disagree": 0}, "mean_difference": -0.066, "mean_absolute_difference_as_percent_of_the_mean_size": 0.0, "mean_absolute_difference_in_changes_between_members_as_percent_of_their_mean_size": 27.2}, "LAK, whole hole against r²SCAN, whole hole": {"on_each_member's_sign": {"agree": 5, "disagree": 0}, "on_each_pair's_order": {"agree": 9, "disagree": 0, "too_close_to_tell": 1}, "mean_difference": -0.056, "mean_absolute_difference_as_percent_of_the_mean_size": 0.0, "mean_absolute_difference_in_changes_between_members_as_percent_of_their_mean_size": 1.5}}}, {"quantity": "the mean over a film of the mean energy of an O drawn at random, in eV", "methods_and_checks": ["Plane-wave PAW DFT in VASP 6.6.1, with the potentials In_d, Ga_d_GW, Zn, O and H, at 450 eV, in a periodic amorphous cell of about 72 metal atoms, made self-consistent at the one k-point (¼, ¼, ¼). Each run begins with a rough one in PBEsol, which in a charged cell gives a BRMIX warning, as it starts from neutral atoms. Every run is a single point at a structure that r²SCAN relaxed in our DFT code, in a cell that a learned potential had quenched. The O K edge is the absorption of X-rays by one O's 1s electron, in the dipole approximation, as the mean of three polarisations. The cell is made self-consistent, without spin, with a whole 1s electron or half of one taken from that O and from the cell, in the meta-GGA r²SCAN or LAK. With that density held, the empty levels are found at four special k-points. A line's energy is its level, plus the cost in total energy of the whole hole in the same functional, plus one constant for each method, which puts crystalline ZnO's highest peak at 537.6 eV, the median of seven published spectra, which span 1.1 eV. Lines are Gaussians, 1 eV wide at half height, and there are no vibrations or excitations of a second electron. Everything is for 528 to 548 eV. The edge is where the cross-section first reaches 0.25 Mb, the mean energy is weighted by it, and a peak is a maximum that stands out by 3% of the highest. An initial-state shift is the depth of r²SCAN's 1s level with no hole, less the mean in the perfect cell. The O were drawn at random. In, Ga and Zn count as bonded to O within 2.65, 2.35 and 2.5 Å, and to H within 2.45, 2.2 and 2.25, and H to O within 1.3. At three sites in r²SCAN with a whole hole, a 3×3×3 mesh in place of the four k-points changed the cross-section by 1% on average, and moved the edge and peaks by at most 0.1 eV, though a faint peak can come or go. No larger cell was tried, and no second code has repeated a spectrum. Six measured peaks of crystalline β-Ga₂O₃, In₂O₃ and Mg(OH)₂ were compared with our nearest ones. On the scale that we had fixed beforehand, from the highest peaks of ZnO and MgO, r²SCAN's with a whole hole were 1.0 eV off on average, or 30% of the peaks' spacing, which misses our bar of 15%. That matched different peaks of MgO, so after seeing the spectra we set the scale here on ZnO alone. On it the miss is 0.5 eV (15%) with a whole hole in either functional, which is no fresh test. Half a hole does as well on the oxides, but gives no separate first peak in the hydroxide. The heights weren't checked, and we found no measured spectrum of a film like these or of a defect. The methods share their atoms, so they can agree on a difference that is only the sample's scatter."], "members": [{"member": "In:Ga:Zn = 1:0:1, cooled at 10 K/ps", "note": "Over 56 values, with a standard error of about 0.04.", "r²SCAN, whole hole": 538.3, "r²SCAN, half a hole": 538.46, "LAK, whole hole": 538.27}, {"member": "In:Ga:Zn = 2:1:2, cooled at 10 K/ps", "note": "Over 56 values, with a standard error of about 0.04.", "r²SCAN, whole hole": 538.49, "r²SCAN, half a hole": 538.73, "LAK, whole hole": 538.45}, {"member": "In:Ga:Zn = 1:1:1, cooled at 10 K/ps", "note": "Over 64 values, with a standard error of about 0.04.", "r²SCAN, whole hole": 538.56, "r²SCAN, half a hole": 538.86, "LAK, whole hole": 538.53}, {"member": "In:Ga:Zn = 1:2:1, cooled at 10 K/ps", "note": "Over 64 values, with a standard error of about 0.04.", "r²SCAN, whole hole": 538.61, "r²SCAN, half a hole": 538.96, "LAK, whole hole": 538.58}, {"member": "In:Ga:Zn = 1:4:1, cooled at 10 K/ps", "note": "Over 64 values, with a standard error of about 0.03.", "r²SCAN, whole hole": 538.72, "r²SCAN, half a hole": 539.12, "LAK, whole hole": 538.69}], "agreement": {"margin": 0.06, "all methods": {"on_each_member's_sign": {"agree": 5, "disagree": 0}, "on_each_pair's_order": {"agree": 9, "disagree": 0, "too_close_to_tell": 1}}, "r²SCAN, half a hole against r²SCAN, whole hole": {"on_each_member's_sign": {"agree": 5, "disagree": 0}, "on_each_pair's_order": {"agree": 9, "disagree": 0, "too_close_to_tell": 1}, "mean_difference": 0.29, "mean_absolute_difference_as_percent_of_the_mean_size": 0.1, "mean_absolute_difference_in_changes_between_members_as_percent_of_their_mean_size": 61.5}, "LAK, whole hole against r²SCAN, whole hole": {"on_each_member's_sign": {"agree": 5, "disagree": 0}, "on_each_pair's_order": {"agree": 9, "disagree": 0, "too_close_to_tell": 1}, "mean_difference": -0.032, "mean_absolute_difference_as_percent_of_the_mean_size": 0.0, "mean_absolute_difference_in_changes_between_members_as_percent_of_their_mean_size": 2.1}}}]}